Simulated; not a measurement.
{"formula": "Cs2Pd(N3)4", "space_group": "P2_1/c", "property": "point defect", "of": {"defect": "C on N's site", "site": ["N", "4e", 0.2935, 0.6348, 0.3887]}, "method": {"name": "r²SCAN supercell at one k-point, searched from several starting structures in PBEsol, corrected for its size, and set against HSE06's band edges", "program": "VASP 6.6.1, with our DFT code for the band edges and the permittivity, and pydefect 0.10.1 for the correction", "known_error": "Twenty-four acceptors' levels were 0.26 eV from measured ones on average, and mostly too deep; formation energies were 0.5 eV off for Schottky and Frenkel pairs, nearly all in halides, and a like calculation of neutral oxygen vacancies was 0.8 eV off."}, "notes": ["Only the nearest neighbours are listed, so longer bonds may be left out. In such a compound of Pd, HSE06's gap may be too wide as well as too narrow, and the levels' depths err with it. The edges' error also passes into the formation energies of charged states, and of those with a shallow or localised carrier.", "The remaining notes are on the crystal's structure and ground state.", "r²SCAN makes azides too stable beside N₂. So an azide can seem stable though the real one would release energy by giving off N₂.", "The gap in r²SCAN is typically 20 to 30% too narrow, by our tests."], "caution": "Some of these results are doubtful; see the notes after them.", "structure": {"cell": {"a": 7.158, "b": 7.331, "c": 11, "beta": 104.83}, "sites": [["Cs", "4e", 0.2901, 0.161, 0.3184], ["Pd", "2a", 0, 0, 0], ["N", "4e", 0.1336, 0.5731, 0.3649], ["N", "4e", 0.1585, 0.6794, 0.6265], ["N", "4e", 0.1928, 0.6685, 0.0993], ["N", "4e", 0.2343, 0.5198, 0.0825], ["N", "4e", 0.2935, 0.6348, 0.3887], ["N", "4e", 0.4471, 0.6945, 0.4025]], "relaxed_in": "r²SCAN", "starting_structure": "a calculated one from the Open Quantum Materials Database"}, "values": {"host_band_gap_eV": 3.0, "stable_charges": [0, -1], "further_charges_may_be_stable": true, "transition_levels": [{"charges": "0/-1", "above_valence_band_eV": 1.7, "below_conduction_band_eV": 1.31}], "formation_energy_with_fermi_level_at_valence_band_top_eV": {"0": 1.49, "-1": 3.19}, "formation_energy_with_fermi_level_in_mid_gap_eV": 1.49, "growth_for_these_energies": {"chemical_potentials_from_elements_at_0_K_eV": {"C": -1.29, "N": 0.0}, "in_equilibrium_with": ["the phases into which the crystal would decompose, in its place", "solid CsN₃ from the Materials Project", "solid Cs₂CN₂ from the Materials Project"]}, "unpaired_electrons": {"0": 1, "-1": 0}, "capture_of_a_carrier": {"charge_before": -1, "captures": "hole", "zero_phonon_line_eV": 1.7, "relaxation_energy_eV": 0.64, "mean_phonon_energy_meV": 50, "huang_rhys_factor": null, "classical_barrier_to_nonradiative_capture_eV": 0.43, "emission_peak_if_radiative_eV": 1.05, "emission_width_at_300_K_eV": 0.49}}, "ground_state": {"method": "r²SCAN", "program": "our DFT code", "energy_above_hull_meV_per_atom": 285, "magnetic_order": "none"}, "notes_on_the_results": {"notes": ["Charges from +1 to −1 were calculated, in a supercell of 60 atoms whose images lie 10.2 Å apart. There, at one mean-value k-point, away from Γ, VASP relaxed eleven defect structures with PBEsol, and then, with r²SCAN, the best at each charge that the defect held. A relaxation stops, often at its first step in the second functional, once it is predicted to gain under 4 meV more in the first or 8 meV in the second, and that gain is counted. One that runs out of steps may have up to 50 meV left. The size correction (after Kumagai and Oba) uses a static permittivity of 4.9 to 9.6 by axis. Of three sites it is on the one that is lowest at a charge of −1, by 1.85 and 2.09 eV in PBEsol. Its other charges were started only there, and on another site its levels may differ. Of the six sites that N has, only three were calculated.", "Aligned by the mean electrostatic potential, HSE06's valence-band top lies 0.60 eV below r²SCAN's, and its conduction-band bottom 0.50 eV above r²SCAN's, whose gap is 1.91 eV with the supercell's settings. Unless it is said below, a deep level stays put while those edges move, so its depth changes by that edge's shift.", "At a charge of −1, it has 2 N at 1.21 to 1.26 Å, where N had 2 N at 1.16 to 1.20 Å. At a charge of 0, with one unpaired electron and 84% of the atoms' spin on two N and one Pd, it has 2 N at 1.20 to 1.26 Å, where N had 2 N at 1.16 to 1.20 Å. At a charge of +1, it has 2 N at 1.20 to 1.27 Å, where N had 2 N at 1.16 to 1.20 Å.", "By these energies the crystal can't form from N₂ at 1000 K and 1 bar (−1.03 eV for N), so, of the growths that its competing phases allow, the one that needs the least of that gas is taken, whether or not it is the best. These energies put the crystal 278 meV per atom above its competing phases of other formulas, so it is taken as level with them, which narrows the chemical potentials' range or fixes them.", "At a charge of −1 the defect can capture a hole from the valence-band top, which frees 1.70 eV. The atoms then move, by 6.2 amu^½ Å in mass-weighted distance, and give 0.64 eV to phonons, so the emission peaks at 1.05 eV. Of that relaxation, 0.32 eV is the correction for the cell's size, mostly for the ions' polarisation beyond it. The motion and its forces are only those within the cell. By the forces that set off that motion, the phonons' mean energy is 50 meV, and so the Huang–Rhys factor is 13. That makes the band 0.42 eV wide at half its height in the cold, and 0.49 eV at 300 K. The two states' parabolas cross 0.43 eV up, which is the classical barrier to capture without light. Any error in HSE06's gap passes into these energies. Stiff modes rule the phonons' mean energy, and far softer ones the atoms' motion, so that Huang–Rhys factor can't be trusted. The hole is taken from its band's edge, though by this method it first traps itself in this crystal, by 0.52 eV, which would lower the zero-phonon line by as much. In our tests in GaN, this method's emission peaks were 0.15 to 0.9 eV too low.", "This method has missed carriers that trap themselves on low-spin Co in its oxides, so it may miss one on Pd here, and a level near a band edge may in truth be deeper. Not every starting structure settled in the search for a distortion that traps a hole at a charge of −1, so a lower state at a charge of 0 may have been missed.", "These further numbers aren't settled. At a charge of 0 the search for a trapped hole found one that is bound by 2.11 eV, but its level reached the gap's other edge, where this method can't follow it. The distortion that traps the hole costs 0.50 eV, so that its light would peak at 0.39 eV.", "At a charge of +1, but for the move of the valence-band top to HSE06's, holes are bound hardly more deeply than in the perfect crystal, if at all, and may lie on the host. So that charge isn't counted. Whether a charge more positive than 0 is stable isn't known, since that turns on an energy that this method can't give.", "These numbers aren't settled, and are only for information. With the Fermi level at the valence-band top, the formation energy came out at 1.32 eV at a charge of +1. Counted from the valence-band top, the runs put the level (+1/0) at 0.17 eV.", "No growth is in equilibrium with so unstable a crystal. Its own atoms' chemical potentials are on average 0.28 eV higher than those that are used, and one element's may be many times that, which would shift the formation energies, but not the levels."]}, "run_times": {"this_property": ["Our DFT code, r²SCAN single point (30 atoms, 24 k-points): 10 s on 4 vCPUs (AMD EPYC).", "Our DFT code, HSE06 single point with band energies (30 atoms, 24 k-points, bands at 2 k-points): 3.3 min on 32 vCPUs (Intel Xeon).", "Our DFT code, r²SCAN single point with band energies (30 atoms, 36 k-points, bands at 4 k-points): 7 s on 16 vCPUs (Intel Xeon).", "Our DFT code, r²SCAN DFPT Γ-point phonons, permittivity and Born charges with their ground state (30 atoms, 24 k-points, further k-points of its own for the field's response): 2.8 min on 16 vCPUs (Intel Xeon).", "pydefect, finite-size charge corrections, 26 runs: 2 to 4 s each on 4 vCPUs, summing to 67 s.", "Its runs, timed or not, include those on the perfect crystal, and any on an element, but not those behind its hull of competing phases."]}}